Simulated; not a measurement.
{"property": "migration barrier of a dopant or an impurity", "host": "Y2O3", "host_structure": "bixbyite", "guest": "Ge", "defect": "interstitial Ge", "charge": 4, "unpaired_electrons": 0, "choice_of_charge": "A rough first look in r²SCAN tried the charges +4, +2 and 0. This one was taken as the lowest of those over part of the gap. It needn't be the stable one at a given Fermi level.", "definition": "The highest point of the lowest path that was found on which the guest can travel without end in at least one direction, counted from the defect's lowest form (a form is a relaxed local minimum), at a fixed charge and spin. As for diffusion in equilibrium, the path needn't pass through that form, though a guest that starts there has to get out of it first. The guest may take a host atom's site while that atom stays beside it (within 3.3 Å for the lowest form, unless the path has a lower one, and about 4.7 Å on the way, or 0.3 Å more in the larger cell). It leaves out the energy to form the defect, and any trapping at others.", "method": "Plane-wave PAW DFT in our DFT code, on the host's r²SCAN lattice, with the supercell fixed and all atoms free. Forms were relaxed from many starts and joined by climbing-image elastic bands, in r²SCAN at 420 eV, in 80 sites with one mean-value k-point. The search then went on from its low forms and hops in 320 sites with the Γ point. In all it took 129 relaxations and 77 bands in r²SCAN. r²SCAN's barrier is from single points on the deciding structures, at 520 eV with one mean-value k-point. HSE06's adds to each of those the change from r²SCAN to HSE06 in the 80-site cell, where both relaxed the forms and the bands. HSE06 had no search of its own. The barrier has no spin polarisation. Single points at 420 eV, with the searches' k-points, then tested the lowest form and the highest saddle against r²SCAN's triplet and, if that lay under 2.5 eV above, against a start with opposite spins. Warnings about magnetism can come from those. A charged cell has a uniform background, and no correction, which would nearly cancel in a barrier. There is no zero-point, thermal, spin–orbit or added dispersion term.", "known_errors": "Against measured barriers of interstitials, r²SCAN missed 13 in covalent semiconductors, mostly silicon, by 0.11 eV on average (at worst 0.75 too low); 5 of H, Li and He in TiO₂, SnO₂ and In₂O₃ by 0.42 eV on average (at worst 1.15 too low); and 10 loosely measured ones, most in nitrides, by 0.43 eV on average (at worst 1.15 too low). HSE06 did about as well. None was of a halogen or in HfO₂, ZrO₂ or Al₂O₃, and a measured barrier can include trapping or be along a harder direction. The search can miss a lower form or path. A second one, with other random starts and twice the effort, moved 3 of 97 barriers by over 0.1 eV. VASP, on the same structures, came within 0.02 eV of 18 r²SCAN barriers of closed-shell defects in hosts with a gap, on average, and 0.11 at worst.", "migration_barrier_eV": {"r2SCAN": 1.98, "HSE06": 2.15}, "r2SCAN_barrier_is_for_travel": "in all three dimensions", "directions": {"about": "These are r²SCAN's as relaxed, and those by extent count from form A. Directions and planes are in the conventional cell, and stand for their equivalents, which together may span more dimensions than one path does. All but the lowest had a lighter search, and so are upper bounds.", "r2SCAN_barriers_by_extent_of_travel_eV": {"in all three dimensions": 1.98}}, "path": {"about": "Structures and energies here are r²SCAN's as relaxed, before the final single points, and energies count from form A. A letter stands for all of a form's copies by symmetry, and a hop may be taken either way. Up to five of the lowest forms are listed, with those on the path. Other atoms than those named may lie well off their sites.", "forms": {"A": {"r2SCAN_energy_eV": 0.0, "is": "Ge between the sites. Nearest to the guest are 4 O at 1.75 to 1.77 Å."}, "B": {"r2SCAN_energy_eV": 0.67, "is": "Ge between the sites. Nearest to the guest are 6 O at 1.94 to 1.95 Å."}, "C": {"r2SCAN_energy_eV": 0.77, "is": "Ge between the sites. Nearest to the guest are 5 O at 1.83 to 1.95 Å."}, "D": {"r2SCAN_energy_eV": 0.78, "is": "Ge between the sites. Nearest to the guest are 4 O at 1.78 to 1.79 Å."}, "E": {"r2SCAN_energy_eV": 0.84, "is": "Ge between the sites. Nearest to the guest are 6 O at 1.93 to 2.03 Å."}, "F": {"r2SCAN_energy_eV": 1.23, "is": "Ge between the sites, with a displaced Y atom 2.9 Å from it. Nearest to the guest are 5 O at 1.81 to 2.01 Å."}}, "hops": [{"hop": 1, "between": ["A", "F"], "largest_moves": "Ge by 1.4 Å and Y by 1.1 Å", "r2SCAN_energies_along_it_eV": [0.0, 0.23, 1.04, 1.79, 1.98, 1.55, 1.23], "is_the_highest": true}, {"hop": 2, "between": ["D", "F"], "largest_moves": "O by 0.7 Å, Ge by 0.7 Å and Y by 0.6 Å", "r2SCAN_energies_along_it_eV": [0.78, 0.84, 1.02, 1.24, 1.23]}, {"hop": 3, "between": ["D", "C"], "largest_moves": "O by 0.6 Å and Ge by 0.4 Å", "r2SCAN_energies_along_it_eV": [0.78, 0.82, 0.87, 0.81, 0.77]}, {"hop": 4, "between": ["C", "D"], "largest_moves": "O by 0.6 Å", "r2SCAN_energies_along_it_eV": [0.77, 0.81, 0.84, 0.81, 0.78]}], "a_sequence_of_hops_that_repeats": [1, 2, 3, 4, 2, 1], "at_the_highest_saddle": "Nearest to the guest are 4 O at 1.76 to 1.90 Å."}, "r2SCAN_as_relaxed_by_sites_in_the_supercell_eV": {"80": 2.19, "320": 1.98, "80, for the larger cell's form and saddle": 2.19}, "structures": {"about": "The cells are the host's r²SCAN ones. The atoms are those within 4.5 Å of the guest, in Å from it, as r²SCAN relaxed them. The saddle needn't lie beside the lowest form.", "space_group": "Ia-3 (206)", "conventional_cell_ang": [[10.609, 0.0, 0.0], [0.0, 10.609, 0.0], [0.0, 0.0, 10.609]], "supercell_ang": [[-10.609, 10.609, 10.609], [10.609, -10.609, 10.609], [10.609, 10.609, -10.609]], "lowest_form": ["Ge 0.00 0.00 0.00", "O 0.96 -1.03 -1.05", "O -0.96 -1.03 1.05", "O 1.12 0.90 1.03", "O -1.12 0.90 -1.03", "O 1.41 1.84 -1.55", "O -1.41 1.84 1.55", "Y 0.00 2.85 0.00", "Y 0.00 -2.97 0.00", "Y 2.92 0.38 -0.42", "Y -2.92 0.38 0.42", "Y 0.13 0.45 -2.96", "Y -0.13 0.45 2.96", "O -1.31 -1.08 -3.69", "O 1.31 -1.08 3.69", "O 3.83 -0.63 1.27", "O -3.83 -0.63 -1.27", "O -1.38 -3.51 -1.63", "O 1.38 -3.51 1.64", "Y 2.36 -2.40 -2.71", "Y -2.36 -2.40 2.71", "O 3.90 -1.14 -1.62", "O -3.90 -1.14 1.62", "O 1.58 -0.74 -4.02", "O -1.58 -0.74 4.02", "O 1.51 -3.94 -1.28", "O -1.51 -3.94 1.29"], "highest_saddle": ["Ge 0.00 0.00 0.00", "O -0.16 1.28 -1.20", "O -0.25 -1.30 1.18", "O 1.55 -0.58 -0.76", "O -0.52 1.23 1.35", "O -2.46 -0.84 -0.88", "Y -2.69 0.68 0.75", "Y 1.18 0.18 2.75", "Y 1.44 -2.67 0.37", "Y 1.04 0.28 -2.92", "Y 0.76 3.02 0.26", "O 2.26 1.71 1.37", "O 2.62 -1.19 1.82", "O -0.20 -3.61 -0.72", "Y 3.72 0.27 0.36", "O -0.59 -1.11 -3.54", "O -3.13 1.97 -0.92", "Y -1.56 -2.71 -2.33", "O -3.28 -1.02 1.89", "Y -1.66 2.61 -2.46", "Y -1.67 -2.14 3.02", "O -0.12 -0.85 4.16", "O -0.53 4.14 -1.22", "O -0.22 1.75 -4.01"]}, "warnings_in_any_run_including_those_set_aside": {"cutoff_below_recommended": "The cutoff of 420 eV is below the recommended 500 eV.", "neb_end_point": "The last end point is at least 0.583 eV higher than another geometry on the same side of the energy maximum, so the barrier from this end point is underestimated.", "barrier_in_doubt": "The path is highest at an end point, so it has no barrier, to the accuracy of force_tolerance.", "lost_moment": "An atom or the cell lost its initial magnetic moment."}, "run_times": ["a first look at one charge, with several r²SCAN relaxations side by side, in our DFT code (81 atoms): 197 s on 16 vCPUs (AMD EPYC).", "a stretch of the search, which is many r²SCAN relaxations and elastic bands, in our DFT code, 2 runs (81 to 321 atoms): 4,508 to 5,569 s each on 16 vCPUs (AMD EPYC).", "r²SCAN single point, in our DFT code, 2 runs (81 atoms): 18 to 30 s each on 16 vCPUs (AMD EPYC).", "r²SCAN single point, at the higher cutoff and on the finer mesh, in our DFT code, 2 runs (321 atoms): 160 to 167 s each on 16 vCPUs (AMD EPYC).", "relaxations in r²SCAN and then in HSE06, in our DFT code (81 atoms): 87 s on 16 vCPUs (AMD EPYC).", "elastic bands in r²SCAN and then in HSE06, with their ends' relaxations, in our DFT code (81 atoms): 347 s on 16 vCPUs (AMD EPYC).", "HSE06 single point, in our DFT code (81 atoms): 49 s on 16 vCPUs (AMD EPYC).", "r²SCAN single points that test a closed shell against spin-polarised states, in our DFT code, 3 runs (81 to 321 atoms): 56 to 392 s each on 16 vCPUs (AMD EPYC)."]}